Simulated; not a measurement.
{"formula": "SrPdPuO6", "space_group": "P-31c", "property": "band gap", "method": {"name": "HSE06, without phonons or spin–orbit coupling", "program": "dft", "known_error": "We have no test on such magnets, and in our tests on four magnetic dioxides of actinides HSE06 missed the measured gap by 0.3 eV on average."}, "notes": ["Whether the gap is direct is judged in the zone of the magnetic cell, which is twice as large as the crystal's primitive cell and folds its bands.", "Spin–orbit coupling, which is left out, splits a partly filled f shell, and may change this gap markedly.", "The remaining notes are on the crystal's structure and ground state.", "A partly filled 5f shell has several states in r²SCAN, and a calculation can end in one that is up to 0.1 eV per atom above the lowest, with another gap and another ranking of the magnetic orders.", "r²SCAN puts the filled 5f levels of plutonium too high and the empty ones too low, so the real gap may be much wider than r²SCAN's, as it was by 1.5 to 2 eV in our tests of three dioxides.", "r²SCAN can choose the wrong magnetic order, or give one to a crystal that really has none."], "caution": "Some of these results are doubtful; see the notes after them.", "values": {"band_gap_eV": 2.58, "gap_type": "indirect", "least_direct_gap_eV": 2.62, "band_gap_with_spin_orbit_eV": null}, "structure": {"cell": {"a": 5.312, "c": 10.962}, "sites": [["Sr", "2b", 0, 0, 0], ["Pd", "2c", "1/3", "2/3", 0.25], ["Pu", "2d", "2/3", "1/3", 0.25], ["O", "12i", -0.0077, 0.3582, 0.6477]], "relaxed_in": "r²SCAN", "starting_structure": "a calculated one from the Alexandria database"}, "ground_state": {"method": "r²SCAN", "program": "dft", "energy_above_hull_meV_per_atom": 69, "band_gap_eV": 0.86, "band_gap_with_spin_orbit_eV": 0.76, "magnetic_order": "antiferromagnetic", "kind_of_order_is_decided_in_this_method": false}, "notes_on_the_results": {"notes": ["HSE06's state is the lower of two that were found with the d or f orbitals filled differently, by 39 meV per atom.", "HSE06 with spin–orbit coupling isn't set up here for magnets. The change that the coupling makes in r²SCAN would leave a gap of 2.48 eV, but what it does to this partly filled shell there needn't hold in HSE06.", "The remaining notes are on the crystal's structure and ground state.", "The ground state's moments on plutonium are the spins alone, without the orbital moments that spin–orbit coupling brings. The real moments on plutonium, and their order, may be quite different, or they may vanish.", "The magnetic order is undecided, since the lowest states are too close to rank with confidence.", "In its magnetic order, a distortion strains the crystal by up to 0.2% and shifts atoms by up to 0.03 Å, which is averaged out in the structure that is given."]}, "run_times": {"this_property": ["HSE06 single point with band energies, 2 runs (36 atoms, 16 k-points, bands at 5 k-points, spin-polarised): 24 to 38 min each on 32 vCPUs (Intel Xeon).", "PBEsol+U single point, with its SCF unconverged (36 atoms, 6 k-points, spin-polarised): 2.7 min on 4 vCPUs (Intel Xeon).", "PBEsol+U single point, 2 runs (36 atoms, 6 k-points, spin-polarised): 45 s to 5.0 min each on 4 vCPUs (Intel Xeon).", "PBEsol+U search for the lowest filling of the orbitals (36 atoms, 6 k-points, spin-polarised, light settings): 9.4 min on 4 vCPUs (Intel Xeon).", "Together these used 34 vCPU-hours."]}}